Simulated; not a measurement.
{"step": "SiHI3* → SiI3* + H*", "face": "Mo(321)", "about": "Part of a network of reactions for the thermal atomic layer deposition of Mo on itself. The slab was cut from the crystal at rev-vdW-DF2's lattice (a = 3.149 Å), and is 8.2 Å thick, with its lowest 45% of atoms held. It has narrow (110) terraces, between close-packed steps. In rev-vdW-DF2's tests of this slab with Cl, CO and an adatom, a finer k-mesh than the energies' moved an energy of adsorption by up to 0.02 eV (0.9%), a wider cell (where the site was the same) by 0.010 eV (0.5%), and more held layers by 0.007 eV (0.4%), where the percentages are of those energies' mean size.", "method": "Plane-wave PAW DFT in our DFT code. rev-vdW-DF2 made the structures and vibrations, from starts that learned potentials proposed, and r²SCAN+rVV10, optB88-vdW and RPBE are single points on those structures. optB88-vdW is close kin to rev-vdW-DF2, so their agreement shows little, and RPBE has no dispersion, so it binds large fragments too weakly. A star marks what is adsorbed. Each fragment is alone in its cell on a clean face, where a film that grows is crowded and rough. Energies are electronic, with no zero-point energy unless they say so. The slab is Mo66, with its lowest 30 atoms held, in a cell of 1.11 nm² by 27.5 Å, with a dipole correction. Its k-mesh is 2×2 shifted for structures and 3×3 for energies, which are extrapolated from a Gaussian smearing of 0.2 eV. Each energy had a search for lower electronic states. rev-vdW-DF2's also tested for a magnet, and the other methods have spin only where it found one. Reactants and products are each at their lowest found, and apart, from runs that aren't among those timed here. For a metal complex that any cycle doses, a whole silane, H2, O2, O3 and N2O, that is only among the forms in which it lands from the gas.", "search": "The learned potential PET-MAD began 18 scans and 40 guesses with the bonds half made, and refined the lowest, which it also tried at 24 other places. Another learned potential climbed from 32 copies of the lowest tops.", "known_errors": ["Against 9 binding energies of H, O and small molecules on Ru, Rh and Ir, derived from measurements, the mean absolute error was 0.33 eV (29% of the mean size) in rev-vdW-DF2, 0.49 (43%) in r²SCAN+rVV10, 0.33 (29%) in optB88-vdW and 0.29 (25%) in RPBE. In rev-vdW-DF2, all of them were too strong. RPBE's error is mostly that of NH₃ and two alkanes, which it binds too weakly or not at all. In rev-vdW-DF2, 7 differences between them of over 0.2 eV (0.61 on average) were 25% off, and 100% had the right sign. So rev-vdW-DF2 missed our pass mark (0.2 eV and 25%, with differences under 50% off and 85% right in sign). Trends between faces are barely tested. No measured case had a halogen, a precursor or a large ligand, or was on Mo or a compound.", "A random 162 steps were searched again on PET-MAD alone, about three times as hard and from another seed. In rev-vdW-DF2 its top was over 0.1 eV lower (about 14% of a typical barrier) in 24, and that much higher in 11. Only 10 of the lower ones were converged saddles that lead to the products, and those were at most 0.5 eV lower.", "As a test of the program alone, VASP made r²SCAN+rVV10 single points on the same structures for 1099 steps of smaller fragments without spin. Its barriers differed from our DFT code's by a mean 0.004 eV (0.6% of their mean size), and by at most 0.03."], "outcome": "Its barrier is unknown, which doesn't show that the step is slow. DFT converged no saddle on the lowest proposed path, and gave no sound estimate of its top.", "notes": ["SiHI3* has no energy, as it relaxed to SiH* + 3 I*."], "run_times": ["a search for a fragment's poses with the learned potential PET-MAD (71 atoms): 551 s on 16 vCPUs (Intel Xeon).", "a search for a step's saddles with the learned potential PET-MAD (71 atoms): 1,364 s on 16 vCPUs (Intel Xeon).", "rev-vdW-DF2 search for a saddle and its ends in our DFT code, with the learned potential PET-MAD choosing the steps, 2 runs (71 atoms): 1,461 to 6,081 s each on 16 vCPUs (AMD EPYC, Intel Xeon).", "rev-vdW-DF2 relaxation of a slab in our DFT code (66 atoms): 29 s on 16 vCPUs (AMD EPYC).", "rev-vdW-DF2 single point on a slab in our DFT code, with a search for lower electronic states, 2 runs (66 atoms): 27 to 326 s each on 16 vCPUs (AMD EPYC).", "r²SCAN+rVV10 single point on a slab in our DFT code, with a search for lower electronic states (66 atoms): 185 s on 16 vCPUs (AMD EPYC).", "optB88-vdW single point on a slab in our DFT code, with a search for lower electronic states (66 atoms): 40 s on 16 vCPUs (AMD EPYC).", "RPBE single point on a slab in our DFT code, with a search for lower electronic states (66 atoms): 35 s on 16 vCPUs (AMD EPYC).", "searches for saddles and their ends with a learned potential, and not DFT (71 atoms): 56 s on one shared H100.", "rev-vdW-DF2 relaxation of a held top in our DFT code, with the learned potential PET-MAD choosing the steps (71 atoms): 344 s on 16 vCPUs (Intel Xeon)."]}